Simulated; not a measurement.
{"formula": "Fe3Ni3Pt2", "space_group": "Pmmm", "property": "electric field gradients and quadrupole couplings", "method": {"name": "r²SCAN", "program": "our DFT code", "known_error": "These runs use our DFT code's usual PAW data, as the ground state did."}, "notes": ["The gradients are for atoms at rest. Vzz is the tensor's principal value of largest size. A coupling is the size of eQVzz/h, for the isotope's tabulated quadrupole moment Q (Stone, IAEA, INDC(NDS)-0833, 2021). A site's number counts its element's sites in the structure's order.", "Spin–orbit coupling is left out, which can move the gradients at and beside Pt. In our tests it moved some heavy elements' by next to nothing, and Bi's in Bi₂Se₃ by over half.", "We haven't compared a gradient at Pt with measurement, so the known error doesn't cover it.", "The gradients are those of the magnetic state, whose order, uneven filling of the orbitals or slight distortion can give a site a gradient or an asymmetry that the structure's symmetry forbids. Where it makes a site's atoms differ, the largest is given. An NQR line leaves out the hyperfine field of that order, which would split it.", "The remaining notes are on the crystal's structure and ground state.", "r²SCAN can give a metal moments that are too large, or that the real one lacks, and can choose the wrong order."], "caution": "Some of these results are doubtful; see the notes after them.", "structure": {"cell": {"a": 3.664, "b": 3.684, "c": 7.379}, "sites": [["Fe", "1a", 0, 0, 0], ["Fe", "2s", 0.5, 0, 0.2535], ["Ni", "1c", 0, 0, 0.5], ["Ni", "1f", 0.5, 0.5, 0], ["Ni", "1h", 0.5, 0.5, 0.5], ["Pt", "2r", 0, 0.5, 0.2533]], "relaxed_in": "r²SCAN", "starting_structure": "a calculated one from the Materials Project"}, "values": {"sites": {"Fe1": {"Vzz_1e21_V_per_m2": 5.98, "asymmetry": 0.63}, "Fe2": {"Vzz_1e21_V_per_m2": 1.75, "asymmetry": 0.57}, "Ni1": {"Vzz_1e21_V_per_m2": -2.35, "asymmetry": 0.15, "isotope": "61Ni", "quadrupole_coupling_size_MHz": 9.21, "highest_NQR_line_MHz": 4.62}, "Ni2": {"Vzz_1e21_V_per_m2": -0.62, "asymmetry": 0.89, "isotope": "61Ni", "quadrupole_coupling_size_MHz": 2.43, "highest_NQR_line_MHz": 1.37}, "Ni3": {"Vzz_1e21_V_per_m2": -2.24, "asymmetry": 0.15, "isotope": "61Ni", "quadrupole_coupling_size_MHz": 8.76, "highest_NQR_line_MHz": 4.39}, "Pt": {"Vzz_1e21_V_per_m2": -0.97, "asymmetry": 0.37, "Vzz_axis": "along b"}}}, "ground_state": {"method": "r²SCAN", "program": "our DFT code", "energy_above_hull_meV_per_atom": 0, "magnetic_order": "ferromagnetic"}, "notes_on_the_results": {"notes": ["At Pt, a coarser mesh of k-points changes the gradient by 7%.", "By Löwdin's projections in our DFT code, Pt's d orbitals hold 9.08 electrons, and dxy + dx²−y² − (dxz + dyz)/2 − dz² is 0.00, with z along the axis of Vzz. These counts move charge from anions to cations, so they compare only between sites with like neighbours, and to about 0.03 electron. A positive imbalance makes Vzz more positive, but uneven p orbitals, which aren't counted, often outweigh it.", "The gradient at Pt is what is left of large parts that cancel.", "The gradient at Ni1, Ni2 and Ni3 is less sure than the known error says. In our repeats of gradients over 0.3 × 10²¹ V/m² that passed our other checks, our DFT code's and VASP's sizes differed by over a quarter at 17 of 48 sites of Ni, against 4% of the sites of most other elements.", "At Fe1, Fe2, Ni1, Ni2 and Ni3, a coarser mesh of k-points may change the gradient by up to a quarter, or by 0.04 × 10²¹ V/m² where it is small.", "Where the asymmetry is near 1, Vzz's sign and axis say little."]}, "run_times": {"this_property": ["Our DFT code, r²SCAN single point with electric field gradients (8 atoms, 3,840 k-points, spin-polarised): 2.5 min on 16 vCPUs (Intel Xeon).", "Our DFT code, r²SCAN single point with electric field gradients on a coarser k-mesh as a check (8 atoms, 1,728 k-points, spin-polarised): 61 s on 16 vCPUs (Intel Xeon).", "Our DFT code, r²SCAN single point (8 atoms, 900 k-points, spin-polarised): 33 s on 16 vCPUs (AMD EPYC).", "Together these used 65 vCPU-minutes."]}}